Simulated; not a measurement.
{"formula": "AgI3O8", "space_group": "I-4", "property": "orbital make-up of the electronic states", "method": {"name": "r²SCAN, with Löwdin's projections of the states", "program": "our DFT code", "known_error": "In our tests on 61 crystals, our DFT code and VASP agreed within 0.05 eV on a centre and 1 point on a share nine times in ten, but another choice of orbitals often changes a share by 10 to 60% of itself, and typically moves a centre by 0.1 eV, or by 0.3 for an early metal's d and 0.7 for a metal's p."}, "notes": ["Our DFT code projects the states on free atoms' orbitals, made orthogonal by Löwdin's method, and our own script averages over energy, so counts and shares are approximate.", "A shell's centre is the mean energy of the middle 80% of its filled states, over all its element's atoms, and its marks are the means around their 10% and 90% points. Its count includes its share of the bonds, so a formally empty shell has one too.", "What a shell has below the lowest energy that is counted, as in the 2s bands of N, O and F, is left out, so its count can be short.", "Energies are from the valence-band top, and states are counted down to −12 eV. A shell may have gaps between its marks, so its centre is a mean and needn't be a level. Weight in a distant band can pull a mark far out, and the centre too.", "The shares of the highest filled and the lowest empty state are means over any states that are degenerate with them. Those within 0.3 eV can differ, since a flatter band nearby can outweigh that state.", "The rest of the states lies in shells that aren't named, such as most elements' outer s, or in no orbital, as between the atoms. Most metals' empty p shells aren't projected on, so their neighbours' counts and shares take in part of that weight.", "These states are calculated without spin–orbit coupling, which would split I 5p.", "The remaining notes are on the crystal's structure and ground state.", "r²SCAN puts Cu's and Ag's filled d levels too high, so such a compound's gap is typically 0.8 to 1.5 eV too narrow, and can close.", "With spin–orbit coupling a gap in r²SCAN is usually too narrow, so it needn't be nearer the real one than the gap without."], "caution": "The crystal's structure or ground state is in some doubt; see the notes after the results.", "structure": {"cell": {"a": 8.178, "c": 23.468}, "sites": [["Ag", "4e", 0, 0, 0.1295], ["Ag", "4f", 0, 0.5, 0.1166], ["I", "4e", 0, 0, 0.3432], ["I", "4f", 0, 0.5, 0.5953], ["I", "8g", 0.2187, 0.2517, 0.2196], ["I", "8g", 0.2272, 0.2526, 0.4718], ["O", "8g", 0.0028, 0.2734, 0.2076], ["O", "8g", 0.0112, 0.2356, 0.46], ["O", "8g", 0.0441, 0.8343, 0.706], ["O", "8g", 0.052, 0.6665, 0.953], ["O", "8g", 0.0696, 0.7643, 0.0721], ["O", "8g", 0.0788, 0.7457, 0.8268], ["O", "8g", 0.0802, 0.7606, 0.3371], ["O", "8g", 0.0904, 0.7336, 0.588]], "relaxed_in": "r²SCAN", "starting_structure": "a measured one from the Crystallography Open Database"}, "values": {"filled_shells": {"Ag 4d": {"electrons_per_atom": 9.9, "centre_eV": -0.81, "lower_mark_eV": -2.5, "upper_mark_eV": -0.1}, "I 5p": {"electrons_per_atom": 2.2, "centre_eV": -5.81, "lower_mark_eV": -8.0, "upper_mark_eV": -2.6}, "O 2p": {"electrons_per_atom": 4.8, "centre_eV": -3.19, "lower_mark_eV": -6.5, "upper_mark_eV": -1.3}}, "shares_within_0.3_eV_of_the_valence_band_top_percent": {"Ag 4d": 68, "O 2p": 28, "I 5p": 2, "the rest": 3}, "shares_within_0.3_eV_of_the_conduction_band_bottom_percent": {"I 5p": 55, "O 2p": 28, "the rest": 17}, "shares_of_the_highest_filled_state_percent": {"Ag 4d": 65, "O 2p": 32, "I 5p": 2, "the rest": 2}, "shares_of_the_lowest_empty_state_percent": {"I 5p": 56, "O 2p": 28, "the rest": 16}}, "ground_state": {"method": "r²SCAN", "program": "our DFT code", "energy_above_hull_meV_per_atom": 0, "magnetic_order": "none"}, "notes_on_the_results": {"notes": ["The remaining notes are on the crystal's structure and ground state.", "The ground state's band edges weren't searched for again with spin–orbit coupling, so its gap with that may be too wide."]}, "run_times": {"this_property": ["Our DFT code, r²SCAN single point with density of states (48 atoms, 4×4×4 k-mesh, 7×7×7 k-mesh for the density of states): 5.4 min on 16 vCPUs (Intel Xeon)."]}}